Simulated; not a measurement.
{"formula": "C4H9CuNO3", "space_group": "P2_1/c", "property": "phonon spectrum", "method": {"name": "harmonic phonons by finite displacements in r²SCAN+rVV10", "program": "The DFT code for the forces and phonopy 4.13 for the interpolation, with our own scripts for the force constants and sums", "known_error": "In our tests of r²SCAN on magnetic insulators, mostly with a U, the highest optical frequency at Γ, without any longitudinal shift, was typically 1% from the measured one and at worst 35% (17 crystals), and the entropy, which lacks the spins' part, up to 22% too low (4)."}, "notes": ["The force constants are from frozen waves at 8 distinct wavevectors, on a superlattice that is at least 16 Å across.", "The LO–TO splitting is from Born charges and ε∞ found by perturbation theory with PBEsol+U, on the crystal as relaxed in PBEsol+U, with a U of 7 eV on Cu, so the longitudinal modes and the highest frequency are less sure than the rest.", "The optical frequencies at Γ are without the shift of the longitudinal modes.", "The sums over the modes are given whether or not the crystal survives to each temperature, and leave out anharmonicity, thermal expansion and the spins' part.", "An instability between the calculated wavevectors could be missed, as could a weak one to a uniform strain.", "The Debye temperature is that of a Debye spectrum with the same mean frequency, and can lie far from the usual one, which rests on the sound waves.", "The dispersion's lines are in the reciprocal axes of the conventional cell, and run from Γ up to the wave that doubles the primitive cell. A point with * is interpolated, which is least sure for the lowest branches, and can make a real mode imaginary. At ζ = 0 the longitudinal modes have their shift for that direction. Only the lowest and the highest modes are listed, and … stands for the rest.", "Wavevectors q are in the reciprocal axes of the conventional cell.", "The remaining notes are on the crystal's structure and ground state.", "r²SCAN binds monovalent Cu in oxides too weakly against divalent Cu and the metal, by about 0.1 eV for each Cu atom in our test against measurement. So it makes Cu₂O unstable against CuO and Cu, though the real one is stable.", "Without a U, the gap in r²SCAN+rVV10 of a compound with moments on an open d shell can be several times too narrow.", "r²SCAN+rVV10 can choose the wrong magnetic order, or give one to a crystal that really has none."], "caution": "Some of these results are doubtful; see the notes after them.", "values": {"has_imaginary_modes": null, "highest_frequency_cm-1": 3415, "optical_frequencies_at_gamma_cm-1": [49, 54, 72, 78, 80, 81, 84, 91, 94, 100, 104, 105, 105, 110, 124, 125, 126, 128, 129, 139, 143, 148, 150, 150, 156, 159, 164, 172, 176, 177, 177, 182, 183, 195, 198, 198, 208, 215, 218, 231, 241, 244, 247, 249, 255, 270, 273, 276, 276, 285, 285, 298, 308, 332, 332, 333, 339, 379, 382, 384, 385, 392, 398, 417, 424, 444, 450, 458, 463, 481, 487, 503, 506, 564, 568, 590, 591, 685, 686, 688, 688, 776, 777, 779, 780, 826, 826, 827, 827, 902, 904, 911, 913, 953, 957, 959, 962, 973, 973, 975, 975, 1035, 1035, 1037, 1038, 1071, 1073, 1073, 1074, 1078, 1081, 1094, 1097, 1098, 1100, 1104, 1105, 1182, 1184, 1186, 1186, 1198, 1202, 1202, 1209, 1269, 1270, 1276, 1278, 1302, 1305, 1306, 1308, 1324, 1330, 1333, 1334, 1342, 1343, 1344, 1348, 1361, 1362, 1365, 1370, 1377, 1379, 1383, 1384, 1392, 1392, 1393, 1393, 1416, 1418, 1423, 1424, 1450, 1450, 1451, 1453, 1469, 1473, 1481, 1489, 1496, 1502, 1502, 1505, 1606, 1606, 1612, 1637, 1655, 1659, 1662, 1663, 2927, 2928, 2929, 2929, 2934, 2935, 2940, 2940, 2972, 2973, 2978, 2979, 2999, 3000, 3002, 3005, 3006, 3007, 3007, 3008, 3059, 3060, 3060, 3061, 3069, 3070, 3070, 3072, 3306, 3307, 3309, 3311, 3405, 3405, 3406, 3410], "highest_longitudinal_frequency_at_gamma_cm-1": 3415, "frequencies_at_zone_boundary_cm-1": {"q = (1/2, 0, 0)": [21, 33, 51, 60, 63, 69, 70, 78, 82, 85, 89, 95, 96, 101, 104, 107, 112, 113, 117, 127, 133, 134, 143, 143, 148, 152, 153, 155, 156, 159, 174, 175, 178, 178, 178, 183, 190, 197, 200, 206, 215, 217, 228, 236, 245, 246, 251, 259, 268, 271, 280, 283, 289, 289, 295, 309, 331, 332, 333, 338, 378, 384, 385, 389, 391, 400, 418, 425, 445, 452, 457, 463, 482, 487, 498, 503, 568, 572, 589, 589, 684, 686, 687, 690, 777, 778, 779, 780, 824, 825, 829, 829, 901, 904, 911, 913, 955, 958, 959, 963, 969, 970, 978, 978, 1035, 1035, 1038, 1038, 1071, 1075, 1077, 1078, 1086, 1086, 1093, 1094, 1095, 1097, 1104, 1105, 1180, 1184, 1187, 1187, 1200, 1200, 1204, 1205, 1268, 1270, 1278, 1279, 1306, 1306, 1307, 1309, 1324, 1327, 1330, 1331, 1343, 1345, 1346, 1348, 1362, 1363, 1367, 1369, 1378, 1379, 1383, 1384, 1392, 1393, 1393, 1393, 1416, 1417, 1422, 1424, 1450, 1450, 1451, 1453, 1469, 1474, 1481, 1488, 1497, 1500, 1502, 1505, 1606, 1607, 1612, 1636, 1655, 1659, 1662, 1664, 2928, 2928, 2929, 2930, 2936, 2939, 2939, 2940, 2972, 2973, 2978, 2980, 3000, 3001, 3002, 3005, 3006, 3007, 3008, 3008, 3059, 3060, 3060, 3061, 3069, 3070, 3070, 3072, 3306, 3307, 3309, 3310, 3405, 3406, 3406, 3410], "q = (0, 1/2, 0)": [31, 31, 36, 36, 62, 62, 76, 76, 85, 85, 90, 90, 102, 102, 104, 104, 114, 114, 124, 124, 134, 134, 144, 144, 151, 151, 155, 155, 158, 158, 175, 175, 179, 179, 187, 187, 196, 196, 203, 203, 215, 215, 239, 239, 244, 244, 259, 259, 271, 271, 276, 276, 285, 285, 303, 303, 330, 330, 338, 338, 379, 379, 384, 384, 396, 396, 421, 421, 446, 446, 462, 462, 483, 483, 506, 506, 566, 566, 591, 591, 686, 686, 688, 688, 777, 777, 779, 779, 826, 826, 827, 827, 903, 903, 912, 912, 955, 955, 961, 961, 973, 973, 975, 975, 1035, 1035, 1037, 1037, 1072, 1072, 1074, 1074, 1080, 1080, 1095, 1095, 1099, 1099, 1104, 1104, 1183, 1183, 1186, 1186, 1198, 1198, 1207, 1207, 1269, 1269, 1277, 1277, 1304, 1304, 1308, 1308, 1332, 1332, 1333, 1333, 1343, 1343, 1345, 1345, 1362, 1362, 1368, 1368, 1381, 1381, 1383, 1383, 1392, 1392, 1393, 1393, 1417, 1417, 1423, 1423, 1451, 1451, 1451, 1451, 1471, 1471, 1485, 1485, 1498, 1498, 1505, 1505, 1609, 1609, 1638, 1638, 1659, 1659, 1664, 1664, 2927, 2927, 2929, 2929, 2935, 2935, 2940, 2940, 2973, 2973, 2979, 2979, 3000, 3000, 3004, 3004, 3007, 3007, 3008, 3008, 3060, 3060, 3061, 3061, 3069, 3069, 3071, 3071, 3306, 3306, 3311, 3311, 3405, 3405, 3412, 3412], "q = (0, 0, 1/2)": [41, 41, 43, 43, 73, 73, 75, 75, 83, 83, 91, 91, 103, 103, 110, 110, 114, 114, 123, 123, 125, 125, 145, 145, 154, 154, 156, 156, 158, 158, 167, 167, 177, 177, 181, 181, 196, 196, 203, 203, 213, 213, 237, 237, 242, 242, 254, 254, 272, 272, 275, 275, 289, 289, 301, 301, 332, 332, 341, 341, 384, 384, 385, 385, 398, 398, 421, 421, 450, 450, 459, 459, 484, 484, 501, 501, 568, 568, 593, 593, 686, 686, 689, 689, 778, 778, 779, 779, 826, 826, 827, 827, 903, 903, 913, 913, 955, 955, 961, 961, 973, 973, 974, 974, 1036, 1036, 1036, 1036, 1072, 1072, 1074, 1074, 1080, 1080, 1097, 1097, 1100, 1100, 1101, 1101, 1182, 1182, 1186, 1186, 1201, 1201, 1204, 1204, 1271, 1271, 1276, 1276, 1304, 1304, 1308, 1308, 1327, 1327, 1331, 1331, 1344, 1344, 1346, 1346, 1363, 1363, 1367, 1367, 1381, 1381, 1382, 1382, 1393, 1393, 1394, 1394, 1419, 1419, 1420, 1420, 1450, 1450, 1453, 1453, 1471, 1471, 1485, 1485, 1499, 1499, 1502, 1502, 1606, 1606, 1623, 1623, 1659, 1659, 1661, 1661, 2928, 2928, 2929, 2929, 2935, 2935, 2940, 2940, 2973, 2973, 2979, 2979, 3000, 3000, 3004, 3004, 3007, 3007, 3008, 3008, 3059, 3059, 3061, 3061, 3069, 3069, 3071, 3071, 3306, 3306, 3319, 3319, 3406, 3406, 3408, 3408], "q = (1/2, 0, 1/2)": [44, 44, 55, 55, 71, 71, 75, 75, 81, 81, 92, 92, 104, 104, 109, 109, 112, 112, 115, 115, 125, 125, 147, 147, 155, 155, 157, 157, 161, 161, 165, 165, 175, 175, 184, 184, 195, 195, 201, 201, 212, 212, 238, 238, 243, 243, 254, 254, 270, 270, 281, 281, 290, 290, 301, 301, 328, 328, 341, 341, 383, 383, 385, 385, 398, 398, 420, 420, 449, 449, 460, 460, 481, 481, 503, 503, 569, 569, 590, 590, 686, 686, 688, 688, 778, 778, 779, 779, 824, 824, 829, 829, 904, 904, 912, 912, 958, 958, 960, 960, 969, 969, 978, 978, 1036, 1036, 1037, 1037, 1073, 1073, 1076, 1076, 1088, 1088, 1092, 1092, 1099, 1099, 1100, 1100, 1182, 1182, 1184, 1184, 1199, 1199, 1206, 1206, 1270, 1270, 1278, 1278, 1306, 1306, 1309, 1309, 1326, 1326, 1328, 1328, 1344, 1344, 1348, 1348, 1364, 1364, 1366, 1366, 1381, 1381, 1381, 1381, 1392, 1392, 1394, 1394, 1418, 1418, 1420, 1420, 1450, 1450, 1453, 1453, 1471, 1471, 1484, 1484, 1499, 1499, 1502, 1502, 1606, 1606, 1623, 1623, 1659, 1659, 1662, 1662, 2928, 2928, 2929, 2929, 2937, 2937, 2939, 2939, 2973, 2973, 2979, 2979, 3000, 3000, 3004, 3004, 3007, 3007, 3008, 3008, 3059, 3059, 3061, 3061, 3069, 3069, 3071, 3071, 3307, 3307, 3315, 3315, 3406, 3406, 3408, 3408], "q = (0, 1/2, 1/2)": [45, 45, 52, 52, 72, 72, 78, 78, 78, 78, 93, 93, 99, 99, 108, 108, 111, 111, 125, 125, 126, 126, 152, 152, 154, 154, 155, 155, 159, 159, 167, 167, 172, 172, 190, 190, 193, 193, 202, 202, 215, 215, 237, 237, 242, 242, 252, 252, 273, 273, 277, 277, 290, 290, 299, 299, 333, 333, 340, 340, 384, 384, 385, 385, 397, 397, 420, 420, 450, 450, 459, 459, 484, 484, 501, 501, 568, 568, 591, 591, 687, 687, 688, 688, 778, 778, 779, 779, 826, 826, 827, 827, 903, 903, 913, 913, 955, 955, 961, 961, 973, 973, 974, 974, 1036, 1036, 1036, 1036, 1072, 1072, 1074, 1074, 1081, 1081, 1097, 1097, 1099, 1099, 1102, 1102, 1182, 1182, 1185, 1185, 1202, 1202, 1204, 1204, 1270, 1270, 1276, 1276, 1305, 1305, 1307, 1307, 1329, 1329, 1331, 1331, 1344, 1344, 1345, 1345, 1363, 1363, 1367, 1367, 1382, 1382, 1384, 1384, 1392, 1392, 1393, 1393, 1419, 1419, 1420, 1420, 1451, 1451, 1451, 1451, 1471, 1471, 1484, 1484, 1501, 1501, 1502, 1502, 1615, 1615, 1619, 1619, 1659, 1659, 1663, 1663, 2928, 2928, 2928, 2928, 2935, 2935, 2940, 2940, 2973, 2973, 2979, 2979, 3000, 3000, 3004, 3004, 3007, 3007, 3008, 3008, 3059, 3059, 3061, 3061, 3069, 3069, 3071, 3071, 3306, 3306, 3317, 3317, 3406, 3406, 3408, 3408], "q = (1/2, 1/2, 0)": [47, 47, 49, 49, 66, 66, 78, 78, 83, 83, 89, 89, 101, 101, 105, 105, 107, 107, 120, 120, 134, 134, 145, 145, 152, 152, 156, 156, 159, 159, 170, 170, 178, 178, 185, 185, 195, 195, 200, 200, 214, 214, 236, 236, 244, 244, 258, 258, 271, 271, 282, 282, 288, 288, 302, 302, 330, 330, 337, 337, 380, 380, 388, 388, 394, 394, 421, 421, 447, 447, 461, 461, 484, 484, 502, 502, 570, 570, 589, 589, 686, 686, 689, 689, 777, 777, 779, 779, 824, 824, 829, 829, 902, 902, 912, 912, 956, 956, 961, 961, 970, 970, 978, 978, 1035, 1035, 1038, 1038, 1073, 1073, 1077, 1077, 1085, 1085, 1093, 1093, 1096, 1096, 1104, 1104, 1181, 1181, 1189, 1189, 1199, 1199, 1204, 1204, 1269, 1269, 1279, 1279, 1306, 1306, 1308, 1308, 1328, 1328, 1330, 1330, 1345, 1345, 1346, 1346, 1362, 1362, 1368, 1368, 1381, 1381, 1382, 1382, 1392, 1392, 1394, 1394, 1416, 1416, 1423, 1423, 1451, 1451, 1451, 1451, 1471, 1471, 1485, 1485, 1498, 1498, 1504, 1504, 1609, 1609, 1630, 1630, 1658, 1658, 1664, 1664, 2928, 2928, 2930, 2930, 2937, 2937, 2939, 2939, 2973, 2973, 2979, 2979, 3000, 3000, 3004, 3004, 3007, 3007, 3008, 3008, 3060, 3060, 3061, 3061, 3069, 3069, 3071, 3071, 3306, 3306, 3310, 3310, 3405, 3405, 3410, 3410], "q = (1/2, 1/2, 1/2)": [52, 52, 61, 61, 68, 68, 78, 78, 82, 82, 91, 91, 102, 102, 105, 105, 108, 108, 111, 111, 130, 130, 154, 154, 155, 155, 157, 157, 158, 158, 166, 166, 170, 170, 190, 190, 193, 193, 201, 201, 214, 214, 238, 238, 243, 243, 253, 253, 270, 270, 283, 283, 292, 292, 300, 300, 328, 328, 340, 340, 383, 383, 385, 385, 396, 396, 420, 420, 449, 449, 460, 460, 482, 482, 504, 504, 569, 569, 590, 590, 687, 687, 687, 687, 778, 778, 779, 779, 824, 824, 829, 829, 903, 903, 912, 912, 958, 958, 960, 960, 969, 969, 978, 978, 1037, 1037, 1037, 1037, 1073, 1073, 1076, 1076, 1087, 1087, 1092, 1092, 1100, 1100, 1100, 1100, 1181, 1181, 1184, 1184, 1199, 1199, 1206, 1206, 1270, 1270, 1277, 1277, 1306, 1306, 1309, 1309, 1327, 1327, 1329, 1329, 1344, 1344, 1347, 1347, 1364, 1364, 1366, 1366, 1382, 1382, 1383, 1383, 1392, 1392, 1393, 1393, 1419, 1419, 1420, 1420, 1451, 1451, 1452, 1452, 1471, 1471, 1484, 1484, 1501, 1501, 1502, 1502, 1615, 1615, 1618, 1618, 1659, 1659, 1663, 1663, 2928, 2928, 2929, 2929, 2937, 2937, 2939, 2939, 2973, 2973, 2979, 2979, 3000, 3000, 3004, 3004, 3007, 3007, 3008, 3008, 3059, 3059, 3061, 3061, 3069, 3069, 3071, 3071, 3306, 3306, 3314, 3314, 3406, 3406, 3408, 3408]}, "dispersion_cm-1": {"(ζ, 0, 0)": {"ζ = 0": [0, 0, 0, 49, 54, 72, 78, 80, 81, 84, 91, 94, 100, 104, 105, 105, 111, "…", 3311, 3405, 3405, 3406, 3410], "ζ = 1/4*": [13, 22, 35, 55, 59, 69, 73, 80, 82, 85, 92, 93, 98, 102, 105, "…", 3311, 3405, 3405, 3406, 3410], "ζ = 1/2": [21, 33, 51, 60, 63, 69, 70, 78, 82, 85, 89, 95, 96, 101, 103, "…", 3310, 3405, 3405, 3406, 3410]}, "(0, ζ, 0)": {"ζ = 0": [0, 0, 0, 51, 56, 72, 78, 80, 81, 84, 91, 94, 101, 104, 105, 107, 110, "…", 3313, 3405, 3405, 3410, 3415], "ζ = 1/4*": [14, 20, 36, 45, 49, 67, 77, 81, 85, 85, 89, 93, 100, 103, 105, "…", 3312, 3405, 3405, 3411, 3414], "ζ = 1/2": [31, 31, 36, 36, 62, 62, 76, 76, 85, 85, 90, 90, 102, 102, 104, 104, 114, 114, 124, 124, 134, 134, 144, 144, 151, 151, 155, 155, 158, 158, "…", 3071, 3071, 3306, 3306, 3311, 3311, 3405, 3405, 3412, 3412]}, "(0, 0, ζ)": {"ζ = 0": [0, 0, 0, 49, 54, 72, 78, 80, 81, 84, 91, 94, 100, 104, 105, 105, 114, "…", 3329, 3405, 3405, 3406, 3410], "ζ = 1/4*": [21, 24, 47, 51, 62, 63, 74, 79, 81, 87, 89, 96, 100, 101, 106, "…", 3325, 3405, 3406, 3406, 3410], "ζ = 1/2": [41, 41, 43, 43, 73, 73, 75, 75, 83, 83, 91, 91, 103, 103, 110, 110, 114, 114, 123, 123, 125, 125, 145, 145, 154, 154, 156, 156, 158, 158, "…", 3071, 3071, 3306, 3306, 3319, 3319, 3405, 3405, 3408, 3408]}}, "density_of_states": {"bin_width_cm-1": 200, "percent_of_modes": [18, 13, 7, 4, 7, 10, 14, 7, 4, 0, 0, 0, 0, 0, 6, 7, 2, 2]}, "mean_frequency_cm-1": 1167, "mean_frequency_by_element_cm-1": {"N": 685, "H": 1703, "Cu": 202, "C": 843, "O": 470}, "debye_temperature_of_the_mean_frequency_K": 2238, "widest_gap_cm-1": 1262, "branch_groups": [{"branches": 42, "range_cm-1": [0, 218], "kinetic_energy_percent": {"O": 36, "C": 28, "Cu": 19}}, {"branches": 6, "range_cm-1": [228, 259], "kinetic_energy_percent": {"C": 26, "O": 25, "H": 24, "N": 14, "Cu": 11}}, {"branches": 8, "range_cm-1": [268, 318], "kinetic_energy_percent": {"O": 36, "C": 26, "H": 23}}, {"branches": 4, "range_cm-1": [328, 341], "kinetic_energy_percent": {"O": 46, "C": 23, "Cu": 18}}, {"branches": 6, "range_cm-1": [378, 406], "kinetic_energy_percent": {"H": 38, "C": 28, "O": 15}}, {"branches": 2, "range_cm-1": [417, 425], "kinetic_energy_percent": {"O": 51, "Cu": 21, "C": 17, "H": 10}}, {"branches": 4, "range_cm-1": [444, 463], "kinetic_energy_percent": {"N": 29, "C": 21, "H": 21, "O": 17, "Cu": 11}}, {"branches": 2, "range_cm-1": [480, 487], "kinetic_energy_percent": {"N": 39, "H": 29, "C": 13, "O": 12}}, {"branches": 2, "range_cm-1": [498, 509], "kinetic_energy_percent": {"H": 49, "N": 25, "C": 17}}, {"branches": 2, "range_cm-1": [564, 572], "kinetic_energy_percent": {"O": 48, "H": 35, "C": 14}}, {"branches": 2, "range_cm-1": [589, 596], "kinetic_energy_percent": {"O": 61, "H": 20}}, {"branches": 4, "range_cm-1": [684, 690], "kinetic_energy_percent": {"H": 75, "N": 19}}, {"branches": 4, "range_cm-1": [776, 781], "kinetic_energy_percent": {"O": 75, "C": 23}}, {"branches": 4, "range_cm-1": [824, 829], "kinetic_energy_percent": {"C": 53, "H": 32}}, {"branches": 2, "range_cm-1": [901, 904], "kinetic_energy_percent": {"H": 74, "C": 23}}, {"branches": 2, "range_cm-1": [911, 913], "kinetic_energy_percent": {"H": 74, "C": 22}}, {"branches": 4, "range_cm-1": [953, 963], "kinetic_energy_percent": {"C": 51, "H": 37}}, {"branches": 4, "range_cm-1": [969, 978], "kinetic_energy_percent": {"C": 39, "H": 34, "N": 18}}, {"branches": 4, "range_cm-1": [1035, 1038], "kinetic_energy_percent": {"H": 54, "C": 39}}, {"branches": 12, "range_cm-1": [1071, 1105], "kinetic_energy_percent": {"C": 44, "H": 39, "O": 10}}, {"branches": 4, "range_cm-1": [1180, 1189], "kinetic_energy_percent": {"H": 76, "C": 18}}, {"branches": 4, "range_cm-1": [1198, 1209], "kinetic_energy_percent": {"H": 82, "C": 14}}, {"branches": 4, "range_cm-1": [1268, 1279], "kinetic_energy_percent": {"H": 85, "C": 10}}, {"branches": 4, "range_cm-1": [1302, 1309], "kinetic_energy_percent": {"H": 76, "C": 16}}, {"branches": 4, "range_cm-1": [1324, 1334], "kinetic_energy_percent": {"O": 41, "C": 36, "H": 22}}, {"branches": 4, "range_cm-1": [1342, 1348], "kinetic_energy_percent": {"H": 76, "C": 14}}, {"branches": 4, "range_cm-1": [1361, 1370], "kinetic_energy_percent": {"H": 76, "C": 23}}, {"branches": 4, "range_cm-1": [1377, 1384], "kinetic_energy_percent": {"H": 73, "C": 24}}, {"branches": 4, "range_cm-1": [1391, 1394], "kinetic_energy_percent": {"H": 82, "O": 11}}, {"branches": 4, "range_cm-1": [1416, 1424], "kinetic_energy_percent": {"H": 72, "C": 24}}, {"branches": 4, "range_cm-1": [1449, 1453], "kinetic_energy_percent": {"H": 91}}, {"branches": 2, "range_cm-1": [1469, 1474], "kinetic_energy_percent": {"H": 92}}, {"branches": 2, "range_cm-1": [1481, 1489], "kinetic_energy_percent": {"H": 93}}, {"branches": 4, "range_cm-1": [1496, 1505], "kinetic_energy_percent": {"H": 93}}, {"branches": 4, "range_cm-1": [1606, 1643], "kinetic_energy_percent": {"C": 64, "O": 28}}, {"branches": 4, "range_cm-1": [1655, 1665], "kinetic_energy_percent": {"H": 90}}, {"branches": 8, "range_cm-1": [2927, 2940], "kinetic_energy_percent": {"H": 94}}, {"branches": 4, "range_cm-1": [2972, 2980], "kinetic_energy_percent": {"H": 91}}, {"branches": 8, "range_cm-1": [2999, 3008], "kinetic_energy_percent": {"H": 94}}, {"branches": 4, "range_cm-1": [3059, 3061], "kinetic_energy_percent": {"H": 91}}, {"branches": 4, "range_cm-1": [3069, 3072], "kinetic_energy_percent": {"H": 91}}, {"branches": 4, "range_cm-1": [3306, 3329], "kinetic_energy_percent": {"H": 94}}, {"branches": 4, "range_cm-1": [3405, 3415], "kinetic_energy_percent": {"H": 93}}], "zero_point_energy_meV_per_atom": 217.0, "vibrational_free_energy_meV_per_atom": {"50 K": 217, "100 K": 216, "200 K": 210, "298 K": 201, "600 K": 154, "1000 K": 56}, "vibrational_entropy_J_per_K_mol_atoms": {"50 K": 1.1, "100 K": 3.2, "200 K": 7.2, "298 K": 10.6, "600 K": 19.1, "1000 K": 27.8}, "isochoric_heat_capacity_J_per_K_mol_atoms": {"50 K": 2.0, "100 K": 4.4, "200 K": 7.3, "298 K": 9.5, "600 K": 15.1, "1000 K": 19.1}, "isochoric_specific_heat_at_298_K_J_per_g_K": 0.936, "mean_on_site_force_constant_N_per_m": {"N": 788, "H": 231, "Cu": 230, "C": 825, "O": 387}, "rms_displacement_along_one_axis_at_298_K_Å": null, "rms_displacement_along_one_axis_at_0_K_Å": null, "rms_displacement_by_axis_at_298_K_Å": null}, "structure": {"cell": {"a": 8.288, "b": 8.62, "c": 8.318, "beta": 99.54}, "sites": [["N", "4e", 0.1843, 0.1136, 0.3506], ["H", "4e", 0.1589, 0.2288, 0.3616], ["H", "4e", 0.1648, 0.0644, 0.4581], ["H", "4e", 0.26, 0.6954, 0.0579], ["H", "4e", 0.3411, 0.2291, 0.6495], ["H", "4e", 0.3445, 0.5696, 0.5468], ["H", "4e", 0.3507, 0.0872, 0.9114], ["H", "4e", 0.3812, 0.5333, 0.8386], ["H", "4e", 0.438, 0.149, 0.4283], ["H", "4e", 0.4818, 0.6543, 0.3339], ["Cu", "4e", 0.0151, 0.027, 0.1787], ["C", "4e", 0.1877, 0.6714, 0.1558], ["C", "4e", 0.3061, 0.0518, 0.0233], ["C", "4e", 0.3557, 0.0911, 0.3297], ["C", "4e", 0.3861, 0.1513, 0.1659], ["O", "4e", 0.1348, 0.0651, -0.001], ["O", "4e", 0.1427, 0.5302, 0.1651], ["O", "4e", 0.1551, 0.722, 0.745]], "relaxed_in": "r²SCAN+rVV10", "starting_structure": "a measured one from the Crystallography Open Database"}, "ground_state": {"method": "r²SCAN+rVV10", "program": "dft", "energy_above_hull_meV_per_atom": 170, "magnetic_order": "antiferromagnetic"}, "notes_on_the_results": {"notes": ["The mode of 21 cm⁻¹ at q = (1/2, 0, 0) is within the calculation's noise of zero, and so might be imaginary.", "The zone's boundary is listed only where a wave doubles the cell. The softest mode there has 38% of its kinetic energy on Cu, 28% on O and 22% on C, and moves the atoms mostly along b.", "A mode at Γ or on the zone's boundary is too soft, beside the calculation's noise, to be sure of its frequency or that it's real, so the displacements are unsettled and may be far off, and the sums at 50 to 200 K are less sure than the rest.", "The forces are those of its calculated antiferromagnetic order at 0 K."]}, "run_times": {"this_property": ["r²SCAN+rVV10 single point, 489 runs (spin-polarised): from 37 s (72 atoms, 48 k-points) to 5.2 min (144 atoms, 24 k-points) on 16 vCPUs, summing to 20 h.", "PBEsol+U single point, 2 runs (72 atoms, 3×3×3 k-mesh, spin-polarised): 17 to 31 s each on 16 vCPUs.", "PBEsol+U search for the lowest filling of the orbitals (72 atoms, 6 k-points, spin-polarised, light settings): 1.7 min on 4 vCPUs (Intel Xeon).", "PBEsol+U relaxation, 2 runs (72 atoms, spin-polarised): 90 s (3×3×3 k-mesh, 15 steps) and 2.2 min (72 k-points, 2 steps) on 16 vCPUs.", "PBEsol+U single point with band energies, 2 runs (72 atoms, 72 k-points, spin-polarised): 3.0 min (bands at 69 k-points) and 4.1 min (bands at 39 k-points) on 16 vCPUs (Intel Xeon).", "PBEsol+U DFPT permittivity and Born charges with their ground state (72 atoms, 24 k-points, further k-points of its own for the field's response, spin-polarised): 4.2 min on 16 vCPUs (Intel Xeon).", "phonopy, phonon spectrum and thermal properties from given force constants (72 atoms): 30 s on 4 vCPUs (AMD EPYC).", "phonopy, phonon density of states from given force constants (72 atoms): 8 s on 4 vCPUs (AMD EPYC).", "phonopy, phonon dispersion from given force constants (72 atoms): 4 s on 4 vCPUs (AMD EPYC).", "Together these used 317 vCPU-hours."]}}